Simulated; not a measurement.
{"formula": "NiAg3Al6", "space_group": "Pnnm", "property": "electric field gradients and quadrupole couplings", "method": {"name": "r²SCAN", "program": "our DFT code", "known_error": "In our tests on 74 crystals, 83 quadrupole couplings of various elements lay typically 10% from the measured ones, and within 25% four times in five, though small ones can be far off."}, "notes": ["The gradients are for atoms at rest. Vzz is the tensor's principal value of largest size. A coupling is the size of eQVzz/h, for the isotope's tabulated quadrupole moment Q (Stone, IAEA, INDC(NDS)-0833, 2021). A site's number counts its element's sites in the structure's order.", "The gradient at Ni is less sure than the known error says. In our repeats of gradients over 0.3 × 10²¹ V/m² that passed our other checks, our DFT code's and VASP's sizes differed by over a quarter at 17 of 48 sites of Ni and 12 of 44 of Ir, against 4% of all others."], "caution": "Some of these results are doubtful; see the notes after them.", "structure": {"cell": {"a": 7.558, "b": 10.096, "c": 4.202}, "sites": [["Ni", "2a", 0, 0, 0], ["Ag", "2c", 0, 0.5, 0], ["Ag", "4g", 0.3471, 0.1517, 0], ["Al", "4g", 0.0225, 0.2404, 0], ["Al", "4g", 0.2931, 0.877, 0], ["Al", "4g", 0.3528, 0.5725, 0]], "relaxed_in": "r²SCAN", "starting_structure": "a calculated one from the Alexandria database"}, "values": {"sites": {"Ni": {"Vzz_1e21_V_per_m2": 2.06, "asymmetry": 0.46, "isotope": "61Ni", "quadrupole_coupling_size_MHz": 8.08, "highest_NQR_line_MHz": 4.18}, "Ag1": {"Vzz_1e21_V_per_m2": -2.26, "asymmetry": 0.23}, "Ag2": {"Vzz_1e21_V_per_m2": 3.1, "asymmetry": 0.16}, "Al1": {"Vzz_1e21_V_per_m2": -1.66, "asymmetry": 0.31, "Vzz_axis": "along its bonds to Ag and Ni", "isotope": "27Al", "quadrupole_coupling_size_MHz": 5.87, "highest_NQR_line_MHz": 1.73}, "Al2": {"Vzz_1e21_V_per_m2": -2.13, "asymmetry": 0.36, "Vzz_axis": "towards a neighbouring Ag", "isotope": "27Al", "quadrupole_coupling_size_MHz": 7.55, "highest_NQR_line_MHz": 2.21}, "Al3": {"Vzz_1e21_V_per_m2": 3.06, "asymmetry": 0.58, "Vzz_axis": "at 81° to its shortest bond (to Ni)", "isotope": "27Al", "quadrupole_coupling_size_MHz": 10.9, "highest_NQR_line_MHz": 3.08}}}, "ground_state": {"method": "r²SCAN", "program": "our DFT code", "energy_above_hull_meV_per_atom": 85, "magnetic_order": "none"}, "notes_on_the_results": {"notes": ["By Löwdin's projections, Al1's p orbital along the axis of Vzz holds 0.89 electrons, and the two across it 0.81 each on average; Al2's p orbital along the axis of Vzz holds 0.84 electrons, and the two across it 0.76 each on average; Al3's p orbital along the axis of Vzz holds 0.62 electrons, and the two across it 0.84 each on average. These counts move charge from anions to cations, so they compare only between sites with like neighbours, and to about 0.03 electron. In our tests such counts followed large changes of a gradient, but not always those of about 10%.", "At Ni, Ag1 and Ag2, a coarser mesh of k-points may change the gradient by up to a quarter, or by 0.04 × 10²¹ V/m² where it is small."]}, "run_times": {"this_property": ["Our DFT code, r²SCAN single point with electric field gradients, 2 runs (20 atoms): 12 s (270 k-points) and 26 s (600 k-points) on 16 vCPUs (Intel Xeon).", "Our DFT code, r²SCAN single point (20 atoms, 270 k-points): 23 s on 16 vCPUs (Intel Xeon).", "Together these used 16 vCPU-minutes."]}}